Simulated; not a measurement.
{"step": "C2H4* → 2 CH2*", "face": "CsCl-type RuSi(110)", "about": "Part of a network of reactions for the thermal atomic layer deposition of RuSi on itself. The slab was cut from the crystal at rev-vdW-DF2's lattice (a = 2.931 Å), and is 6.3 Å thick, with its lowest 50% of atoms held and Ru and Si outermost. In rev-vdW-DF2 it had the lowest surface energy of 8 endings of 5 low-index faces that aren't polar, each in its smallest cell, at chemical potentials midway between those of the film's equilibria with its two neighbouring solids. In rev-vdW-DF2's tests of this slab with Cl, CO and an adatom, a finer k-mesh than the energies' moved an energy of adsorption by up to 0.03 eV (1.5%), a wider cell (where the site was the same) by 0.02 eV (1.1%), and more held layers by 0.04 eV (2.2%), where the percentages are of those energies' mean size. The film is taken to be this form of the crystal, though it may grow in another, or be amorphous.", "method": "Plane-wave PAW DFT in our DFT code. rev-vdW-DF2 made the structures and vibrations, from starts that learned potentials proposed, and r²SCAN+rVV10, optB88-vdW and RPBE are single points on those structures. optB88-vdW is close kin to rev-vdW-DF2, so their agreement shows little, and RPBE has no dispersion, so it binds large fragments too weakly. A star marks what is adsorbed. Each fragment is alone in its cell on a clean face, where a film that grows is crowded and rough. Energies are electronic, with no zero-point energy unless they say so. The slab is Ru32Si32, with its lowest 32 atoms held, in a cell of 0.97 nm² by 22.5 Å, with a dipole correction. Its k-mesh is 2×2 shifted for structures and 3×3 for energies, which are extrapolated from a Gaussian smearing of 0.2 eV. Each energy had a search for lower electronic states. rev-vdW-DF2's also tested for a magnet, and the other methods have spin only where it found one. Wavenumbers are with the slab held still, so by the reduced mass the stretch of a bond to one of its atoms is too low, by up to about half where that atom is much the lighter. Reactants and products are each at their lowest found, and apart, from runs that aren't among those timed here. Free molecules and solids were relaxed in rev-vdW-DF2 too, in cells and meshes of their own, and each method has one cutoff for them and the slab. Atoms count as bonded within 1.22 times the sum of their covalent radii plus 0.1 Å, and hollows of different stacking aren't told apart.", "search": "The learned potential PET-MAD began 18 scans and 40 guesses with the bonds half made, and refined the lowest, which it also tried at 24 other places. Another learned potential climbed from 32 copies of the lowest tops. DFT tried 3 of the lowest paths, and a lower one may exist. Moves between sites and conformers are taken to be faster than the step. One calculator jumped between all these structures, which is the likely cause of any warning on its trajectory's energy.", "known_errors": ["Against 15 barriers of small molecules on Ru, Rh, Ir and NiAl, derived from measurements (three are those of functionals that match molecular beams, one of them RPBE), the mean absolute error was 0.41 eV (46% of the mean size) in rev-vdW-DF2, 0.50 (55%) in r²SCAN+rVV10, 0.35 (39%) in optB88-vdW and 0.16 (18%) in RPBE. On average rev-vdW-DF2 put the 7 from the gas 0.56 eV (77%) too low, the 5 splittings on the surface 0.29 eV (31%) too low and the 3 recombinations 0.28 eV (22%) too high. In rev-vdW-DF2, 29 differences between them of over 0.2 eV (0.87 on average) were 58% off, and 86% had the right sign. So rev-vdW-DF2 missed our pass mark (0.2 eV and 25%, with differences under 50% off and 85% right in sign). RPBE met it. Trends between faces are barely tested. No measured case had a halogen, a precursor or a large ligand, or was on Mo or a silicide.", "A random 162 steps were searched again on PET-MAD alone, about three times as hard and from another seed. In rev-vdW-DF2 its top was over 0.1 eV lower (about 14% of a typical barrier) in 24, and that much higher in 11. Only 10 of the lower ones were converged saddles that lead to the products, and those were at most 0.5 eV lower.", "As a test of the program alone, VASP made r²SCAN+rVV10 single points on the same structures for 1099 steps of smaller fragments without spin. Its barriers differed from our DFT code's by a mean 0.004 eV (0.6% of their mean size), and by at most 0.03."], "outcome": "The top is a saddle that was converged on DFT's forces, with a negative curvature along its mode. DFT relaxations from its two sides gave the structures before and after it. Those could stop at 0.05 eV/Å, so either may be a shelf and no true minimum.", "top_above_the_reactants_eV": {"rev-vdW-DF2": 2.01, "r²SCAN+rVV10": 2.14, "optB88-vdW": 2.0, "RPBE": 2.09, "range": "0.14 eV, 7% of their mean size (0.14 eV without RPBE)"}, "top_above_the_free_molecule_eV": {"rev-vdW-DF2": 1.03, "r²SCAN+rVV10": 1.05, "optB88-vdW": 1.08, "RPBE": 1.81, "range": "0.78 eV, 63% of their mean size (0.05 eV without RPBE)", "signs": "agree"}, "reaction_energy_eV": {"rev-vdW-DF2": 1.16, "r²SCAN+rVV10": 1.06, "optB88-vdW": 1.24, "RPBE": 1.53, "range": "0.47 eV, 38% of their mean size (0.18 eV without RPBE)", "signs": "agree"}, "rates": {"about": "By transition-state theory, at kT/h over the highest in free energy of the top and the two sides, with no tunnelling, diffusion or count of equivalent paths. Where two fragments meet, a constant is per site, and is to be multiplied by both coverages. The adsorbate's atoms vibrate harmonically on a rigid slab, with imaginary modes and those under 50 cm⁻¹ raised to that, which understates the entropy of what is loosely bound.", "°C": [200, 300, 400], "forward": {"rev-vdW-DF2_zero_point_change_to_the_top_eV": -0.11, "rev-vdW-DF2_prefactor_over_the_top_at_300_°C_per_s": "2.9e+12", "log10_rate_constant_per_s": {"rev-vdW-DF2": [-7.9, -4.3, -1.7], "r²SCAN+rVV10": [-9.2, -5.4, -2.7], "optB88-vdW": [-7.8, -4.2, -1.7], "RPBE": [-8.7, -5.0, -2.4], "range": [1.4, 1.2, 1.0], "range_without_RPBE": [1.4, 1.2, 1.0]}}, "backward": {"rev-vdW-DF2_zero_point_change_to_the_top_eV": 0.08, "rev-vdW-DF2_prefactor_over_the_top_at_300_°C_per_s": "1.9e+13", "log10_rate_constant_per_s": {"rev-vdW-DF2": [3.3, 5.1, 6.3], "r²SCAN+rVV10": [0.9, 3.1, 4.6], "optB88-vdW": [4.3, 5.9, 7.0], "RPBE": [6.4, 7.7, 8.5], "range": [5.5, 4.6, 3.9], "range_without_RPBE": [3.4, 2.8, 2.4]}}, "from_the_gas": {"about": "Of an ideal gas that is trapped at every collision, and then either leaves or takes this step, on 15 sites a nm².", "collisions_per_site_and_s_at_10_Pa": [15000.0, 14000.0, 13000.0], "log10_chance_per_collision": {"rev-vdW-DF2": [-14.6, -12.6, -11.2], "r²SCAN+rVV10": [-14.8, -12.8, -11.4], "optB88-vdW": [-15.1, -13.1, -11.6], "RPBE": [-22.8, -19.4, -17.0], "range": [8.2, 6.8, 5.8], "range_without_RPBE": [0.5, 0.5, 0.4]}}}, "in_rev-vdW-DF2": {"apart": {"C2H4*": "C to 1 Ru (×2)", "CH2*": "C to 2 Ru and 1 Si; H to 1 Ru"}, "along_the_path": {"before": {"eV_against_the_top_on_the_structures_mesh": -2.03, "parting_C1–C4_Å": 1.4, "bonded": "C to 1 Ru (×2)"}, "top": {"eV_against_the_top_on_the_structures_mesh": 0.0, "parting_C1–C4_Å": 2.13, "bonded": "C to 1 Ru and 1 Si (×2)"}, "after": {"eV_against_the_top_on_the_structures_mesh": -0.76, "parting_C1–C4_Å": 2.97, "bonded": "C to 2 Ru and 1 Si; H to 1 Ru; C to 1 Ru and 1 Si"}}, "at_the_top": {"bonds_to_the_slab_Å": {"C1–Ru(s)": [2.09], "C1–Si(s)": [2.17], "C4–Si(s)": [2.04], "C4–Ru(s)": [2.15]}, "own_bonds_Å": {"C1–H2": 1.09, "C1–H3": 1.1, "C4–H5": 1.1, "C4–H6": 1.09}, "bader_charge_e": -0.95, "bader_charges_e": {"C1": -0.49, "H2": 0.04, "H3": 0.05, "C4": -0.64, "H5": 0.04, "H6": 0.04}, "work_function_eV": {"clean": 5.14, "with_it": 4.67}, "d_band_centre_of_the_bonded_atoms_when_clean_eV": -1.33, "largest_move_of_a_slab_atom_Å": 0.32, "wavenumbers_cm-1": "515i 149 150 183 508 532 706 723 768 819 854 877 1335 1351 2976 2981 3066 3071", "structure_Å": "C1 0.00 0.00 1.77; H2 -0.83 -0.42 2.34; H3 0.91 0.12 2.37; C4 -0.72 2.00 1.79; H5 -1.61 1.80 2.40; H6 0.12 2.39 2.37; Si(s) 0.55 -1.41 0.22; Ru(s) -0.33 0.96 -0.06; Si(s) -1.24 3.31 0.31"}}, "notes": ["No barrier was sought between the gas and its adsorbed state."], "run_times": ["a search for a fragment's poses with the learned potential PET-MAD (70 atoms): 147 s on 16 vCPUs (AMD EPYC).", "a search for a step's saddles with the learned potential PET-MAD (70 atoms): 546 s on 16 vCPUs (AMD EPYC).", "rev-vdW-DF2 search for a saddle and its ends in our DFT code, with the learned potential PET-MAD choosing the steps (70 atoms): 463 s on 16 vCPUs (AMD EPYC).", "rev-vdW-DF2 relaxation of a slab in our DFT code (64 atoms): 22 s on 16 vCPUs (AMD EPYC).", "rev-vdW-DF2 single point on a slab in our DFT code, with a search for lower electronic states, 3 runs (64 to 70 atoms): 13 to 236 s each on 16 vCPUs (AMD EPYC).", "r²SCAN+rVV10 single point on a slab in our DFT code, with a search for lower electronic states, 2 runs (64 to 70 atoms): 57 to 107 s each on 16 vCPUs (AMD EPYC).", "optB88-vdW single point on a slab in our DFT code, with a search for lower electronic states, 2 runs (64 to 70 atoms): 25 to 27 s each on 16 vCPUs (AMD EPYC).", "RPBE single point on a slab in our DFT code, with a search for lower electronic states, 2 runs (64 to 70 atoms): 15 to 22 s each on 16 vCPUs (AMD EPYC).", "searches for saddles and their ends with a learned potential, and not DFT (70 atoms): 25 s on one shared H100.", "rev-vdW-DF2 force constants of an adsorbate by finite differences in our DFT code (70 atoms): 1,143 s on 16 vCPUs (Intel Xeon)."]}